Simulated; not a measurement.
{"material": "amorphous SiO₂/largely crystalline HfO₂ with an oxide layer of 75% Pr and 25% Sr", "family": "dipole layers between amorphous silica and largely crystalline hafnia", "design": {"dopant": "Sr", "codopant": "Pr", "share": 75}, "added_cations_1e14_per_cm2": {"Pr": 5.44, "Sr": 1.81}, "method": "Learned potentials made this structure. NEP89 quenched the two films, and PET-MAD relaxed them, and then, with every mass set to 25 u, melted the middle of the stack at 5000 K, held it at 3200 K for 4.5 ps, cooled it to 1400 K in 9 ps and then to 100 K, and relaxed it. r²SCAN in our DFT code at 500 eV (PAW, Γ point, dipole correction) then relaxed it for up to 12 steps, towards 0.12 eV/Å. Atoms tagged 0 stayed where the potentials put them, and those tagged 2 moved as one body. The undoped stacks' and crystalline oxides' values were calculated beforehand in our DFT code, with the same PAW files. A threshold shift is the vacuum step of a blank, which is the same stack with a layer of HfO₂, less this stack's. The learned potential is poor for open 4f shells, so it melted La in place of Pr, and only the DFT relaxation tells the two apart. There Pr is trivalent, with its 4f electrons held in the core, so their levels are left out of the gap.", "check_against_measurements": "This method missed its check: for six elements, differences between mean shifts were 0.32 V off, where 0.25 was allowed and predicting no change gives 0.44. That supports a large change's direction, and not its size. The other quantities are unchecked. No measured shift was compared for Pr. Measured with Sr alone, in other stacks: the most negative of five caps of unknown dose (Kirsch et al., Applied Physics Letters, 2008), whose shifts were 0.25 to 0.6 V in size (Sivasubramani et al., VLSI Symposium 2007).", "limits": "There is no silicon channel, gate metal or fixed charge, and the layer was put at the interface by hand. The potentials have no explicit long-range electrostatics. PET-MAD's energies favour large dipoles more than r²SCAN's do, so it probably exaggerates differences between layers. The slab's free faces can set its gap. The melt's height is fixed by an assumed volume for each oxide, which the added thickness mostly repeats.", "note": "This is one small glass. Its step scatters from glass to glass by 0.6 to 1.2 V, depending on the layer, so only the mean of many is a prediction. A state's shares are as our DFT code divides it among the atoms, and another division would give other shares.", "caution": "Some of these results are doubtful; see the notes after them.", "zero_of_the_shifts": "The blank only adds HfO₂ to HfO₂, which should shift nothing, yet its vacuum step lies 0.26 ± 0.05 V from that of the stack with no layer, for an unknown cause. So the zero of these shifts is unsure by about that much, and those from the blank were mostly more negative than the measured ones.", "threshold_shift_of_all_cells_V": {"mean": -0.801, "standard_error": 0.067, "cells": 128, "mean_from_the_stack_with_no_layer": -0.536}, "r2SCAN": {"vacuum_step_hafnia_less_silica_eV": -0.466, "slab_gap_eV": 4.196, "highest_filled_state_shares": {"O": 0.94, "Si": 0.04, "Hf": 0.0, "Pr": 0.02, "Sr": 0.0}, "lowest_empty_state_shares": {"O": 0.45, "Si": 0.0, "Hf": 0.29, "Pr": 0.26, "Sr": 0.0}, "threshold_shift_V": -1.079, "largest_force_left_eV_per_angstrom": 1.405, "dopants": {"Pr": {"effective_coordination_number": 5.64, "oxygen_bond_angstrom": 2.45, "share_of_its_oxygens_on_Si": 0.59, "share_of_its_oxygens_on_Hf": 0.52}, "Sr": {"effective_coordination_number": 5.08, "oxygen_bond_angstrom": 2.503, "share_of_its_oxygens_on_Si": 0.73, "share_of_its_oxygens_on_Hf": 0.45}}, "Si_O_Si_bridges": 38, "oxygens_on_one_Si": 20, "O_O_bonds": 0}, "structure_from_the_learned_potentials": {"cell_angstrom": [10.5, 10.5, 29.0], "elements": "O Si Si Si O O O Si O O O O O O O Si O O Si Si O O Si O O Si O O Si O Si O Si O Si O O O Si O O O O O Si Si O O O Si O O O O Si O O Si O O O O O Si O Si O Si Si Si O O O O O Hf O Hf O O Hf Hf Hf Hf Hf O O O Hf O O O O Hf O Hf O O O O O O O O O O O O O Hf O Hf Hf O Hf Hf O O O O Hf Hf O O O Hf O O Hf O Hf Hf Hf O O O Hf O O O O Hf O O O O O O O Pr Pr Pr O Sr Pr Pr O Sr Pr O O O O", "tags": "1110101001101010110001001000111010000111111011110110101010000101001110101111211111112121212222212212122212221221222111112111222111222211221221211111111111111111111", "positions_angstrom": [[7.773, 4.549, 11.062], [5.702, 9.833, 9.792], [9.051, 5.401, 11.707], [6.634, 8.382, 7.299], [10.008, 4.255, 12.263], [3.826, 2.789, 8.614], [4.276, 9.104, 9.785], [9.465, 2.589, 8.067], [0.504, 2.255, 7.603], [6.202, 7.265, 13.132], [0.624, 8.621, 10.315], [0.215, 10.23, 7.56], [9.368, 6.525, 10.584], [9.564, 5.928, 5.879], [5.481, 0.887, 9.41], [0.152, 10.073, 5.925], [8.602, 6.286, 13.026], [8.897, 10.497, 10.689], [8.408, 1.641, 5.63], [4.251, 2.934, 7.074], [5.741, 6.997, 7.301], [8.048, 7.888, 15.025], [5.97, 5.375, 7.222], [7.142, 5.053, 6.158], [5.484, 5.721, 11.149], [5.689, 0.572, 5.892], [8.088, 7.968, 6.756], [10.138, 7.206, 8.19], [10.024, 1.145, 10.596], [1.412, 6.279, 13.009], [6.341, 4.539, 10.336], [8.391, 1.663, 7.265], [4.51, 2.068, 9.951], [6.766, 9.087, 8.741], [2.854, 0.858, 5.938], [1.548, 0.157, 5.265], [4.211, 0.313, 5.222], [0.972, 0.776, 9.772], [0.074, 7.237, 9.758], [5.606, 10.314, 16.803], [5.553, 3.173, 10.564], [4.032, 6.082, 13.698], [0.13, 1.482, 12.014], [4.683, 4.481, 6.775], [5.434, 5.847, 12.863], [2.482, 5.828, 14.19], [7.323, 1.627, 15.859], [9.395, 2.337, 9.656], [3.076, 2.492, 6.012], [7.818, 10.28, 11.915], [1.312, 6.172, 10.039], [6.43, 4.784, 8.657], [6.101, 4.583, 13.594], [9.149, 4.119, 7.67], [5.97, 1.469, 16.756], [2.651, 0.53, 7.548], [3.218, 7.267, 17.717], [9.586, 7.378, 6.656], [9.504, 0.503, 5.231], [8.792, 3.213, 5.231], [6.974, 1.133, 5.041], [3.405, 1.584, 11.007], [6.045, 9.573, 6.386], [2.287, 10.319, 14.719], [5.433, 1.809, 6.928], [8.686, 4.574, 6.176], [3.034, 7.473, 11.436], [7.744, 7.608, 13.455], [2.107, 6.159, 11.51], [1.196, 0.878, 8.182], [2.358, 4.233, 14.432], [10.424, 8.464, 5.759], [8.45, 2.351, 20.364], [2.725, 5.527, 19.586], [0.182, 4.832, 18.654], [7.288, 8.664, 16.773], [10.232, 1.244, 22.144], [3.231, 3.564, 19.555], [5.138, 7.467, 20.309], [6.662, 8.75, 18.72], [3.26, 7.409, 19.689], [10.162, 3.214, 19.633], [4.079, 8.826, 16.663], [9.119, 1.466, 16.859], [6.732, 5.022, 23.532], [8.15, 5.03, 19.598], [4.983, 8.974, 23.897], [5.536, 7.624, 16.295], [4.983, 7.606, 22.426], [6.424, 1.662, 18.354], [3.227, 3.772, 21.946], [6.731, 6.49, 22.138], [10.235, 3.772, 21.949], [10.231, 5.021, 23.535], [3.23, 1.243, 22.141], [10.269, 8.416, 19.625], [4.979, 3.725, 23.897], [1.484, 8.971, 23.898], [5.795, 4.969, 18.668], [10.231, 6.491, 22.142], [7.927, 6.886, 17.643], [1.484, 3.724, 23.909], [1.481, 0.914, 23.959], [8.481, 0.918, 23.958], [1.437, 7.729, 20.377], [8.478, 6.169, 23.956], [6.739, 3.77, 21.949], [4.983, 0.916, 23.951], [4.982, 2.689, 20.28], [4.982, 2.356, 22.425], [6.739, 9.02, 21.943], [1.862, 0.359, 18.401], [1.481, 7.606, 22.424], [1.48, 6.168, 23.956], [8.482, 7.608, 22.424], [1.555, 5.934, 17.477], [4.892, 2.55, 16.272], [3.093, 1.87, 18.378], [0.353, 1.871, 18.017], [10.466, 5.504, 16.217], [10.232, 10.268, 23.529], [6.943, 6.71, 19.459], [0.385, 10.232, 19.507], [8.515, 7.67, 20.31], [3.233, 6.492, 22.142], [6.734, 10.271, 23.528], [10.234, 9.02, 21.942], [3.511, 9.553, 18.754], [6.853, 3.404, 19.561], [0.407, 7.664, 17.902], [1.481, 2.359, 22.433], [8.484, 2.36, 22.431], [3.231, 10.267, 23.528], [8.487, 3.726, 23.907], [1.866, 10.375, 16.404], [2.879, 4.348, 17.415], [3.23, 5.02, 23.533], [6.735, 1.242, 22.138], [7.566, 4.554, 15.953], [4.983, 6.168, 23.959], [8.485, 8.974, 23.899], [8.882, 5.098, 17.328], [3.231, 9.019, 21.941], [8.622, 3.138, 18.007], [7.689, 1.105, 12.802], [6.415, 9.8, 11.241], [10.007, 2.255, 15.345], [1.295, 9.498, 13.777], [3.657, 9.458, 14.863], [2.301, 9.668, 11.411], [1.813, 2.971, 12.387], [8.163, 3.058, 13.83], [2.862, 4.758, 11.399], [3.966, 6.823, 9.408], [5.61, 10.339, 19.799], [5.344, 4.916, 16.108], [2.469, 1.343, 14.235], [0.025, 7.999, 15.258], [1.96, 2.688, 16.118], [2.207, 6.682, 15.525], [1.527, 2.706, 20.285], [8.3, 8.942, 12.731], [8.851, 9.942, 16.931]]}, "structure_after_r2SCAN": {"cell_angstrom": [10.5, 10.5, 29.0], "elements": "O Si Si Si O O O Si O O O O O O O Si O O Si Si O O Si O O Si O O Si O Si O Si O Si O O O Si O O O O O Si Si O O O Si O O O O Si O O Si O O O O O Si O Si O Si Si Si O O O O O Hf O Hf O O Hf Hf Hf Hf Hf O O O Hf O O O O Hf O Hf O O O O O O O O O O O O O Hf O Hf Hf O Hf Hf O O O O Hf Hf O O O Hf O O Hf O Hf Hf Hf O O O Hf O O O O Hf O O O O O O O Pr Pr Pr O Sr Pr Pr O Sr Pr O O O O", "tags": "1110101001101010110001001000111010000111111011110110101010000101001110101111211111112121212222212212122212221221222111112111222111222211221221211111111111111111111", "positions_angstrom": [[7.866, 4.326, 10.993], [5.679, 9.794, 9.78], [9.135, 5.27, 11.506], [6.634, 8.382, 7.299], [10.226, 4.21, 11.98], [3.826, 2.789, 8.614], [4.258, 9.052, 9.746], [9.465, 2.589, 8.067], [0.504, 2.255, 7.603], [6.457, 7.237, 13.061], [0.512, 8.571, 10.382], [0.215, 10.23, 7.56], [9.217, 6.438, 10.399], [9.564, 5.928, 5.879], [5.463, 0.846, 9.385], [0.152, 10.073, 5.925], [8.806, 6.131, 12.855], [8.842, 10.491, 10.488], [8.408, 1.641, 5.63], [4.251, 2.934, 7.074], [5.741, 6.997, 7.301], [8.505, 7.802, 14.766], [5.97, 5.375, 7.222], [7.142, 5.053, 6.158], [5.666, 5.678, 11.1], [5.689, 0.572, 5.892], [8.088, 7.968, 6.756], [10.138, 7.206, 8.19], [10.004, 1.102, 10.546], [1.567, 6.122, 13.02], [6.414, 4.435, 10.305], [8.391, 1.663, 7.265], [4.497, 2.031, 9.93], [6.766, 9.087, 8.741], [2.854, 0.858, 5.938], [1.548, 0.157, 5.265], [4.211, 0.313, 5.222], [0.972, 0.742, 9.773], [0.008, 7.205, 9.761], [6.384, 10.183, 16.393], [5.549, 3.119, 10.547], [4.236, 6.048, 13.386], [-0.031, 1.483, 12.009], [4.683, 4.481, 6.775], [5.697, 5.824, 12.779], [2.81, 5.677, 14.03], [8.204, 1.464, 15.586], [9.411, 2.346, 9.644], [3.076, 2.492, 6.012], [7.855, 10.177, 11.765], [1.175, 6.085, 10.06], [6.43, 4.784, 8.657], [6.378, 4.616, 13.572], [9.149, 4.119, 7.67], [6.806, 1.324, 16.401], [2.651, 0.53, 7.548], [3.762, 7.291, 17.491], [9.586, 7.378, 6.656], [9.504, 0.503, 5.231], [8.792, 3.213, 5.231], [6.974, 1.133, 5.041], [3.367, 1.498, 10.929], [6.045, 9.573, 6.386], [3.001, 10.111, 14.535], [5.433, 1.809, 6.928], [8.686, 4.574, 6.176], [2.972, 7.365, 11.315], [8.042, 7.515, 13.248], [2.085, 6.015, 11.44], [1.196, 0.878, 8.182], [2.752, 4.082, 14.209], [10.424, 8.464, 5.759], [9.377, 2.214, 20.046], [3.488, 5.375, 19.301], [0.904, 4.606, 18.484], [7.967, 8.664, 16.502], [11.161, 1.032, 21.83], [4.413, 3.545, 19.086], [6.018, 7.31, 19.943], [7.734, 8.83, 18.528], [4.084, 7.228, 19.401], [11.137, 2.843, 19.21], [4.69, 8.821, 16.461], [10.089, 1.304, 16.347], [7.661, 4.811, 23.219], [8.57, 4.903, 19.077], [5.912, 8.763, 23.584], [6.155, 7.514, 16.328], [5.912, 7.395, 22.113], [7.225, 1.462, 18.0], [4.157, 3.561, 21.633], [7.661, 6.279, 21.824], [11.164, 3.56, 21.636], [11.16, 4.81, 23.222], [4.159, 1.032, 21.828], [11.15, 8.422, 19.343], [5.908, 3.514, 23.584], [2.414, 8.76, 23.585], [6.084, 4.231, 18.426], [11.16, 6.28, 21.829], [8.608, 6.782, 17.301], [2.413, 3.513, 23.596], [2.41, 0.702, 23.646], [9.411, 0.706, 23.644], [2.316, 7.696, 20.068], [9.407, 5.958, 23.643], [7.668, 3.558, 21.636], [5.912, 0.704, 23.638], [5.939, 2.209, 20.055], [5.912, 2.145, 22.112], [7.668, 8.808, 21.63], [2.805, 0.566, 18.414], [2.41, 7.394, 22.11], [2.41, 5.956, 23.643], [9.412, 7.397, 22.111], [2.225, 5.768, 17.264], [5.755, 2.378, 15.797], [4.257, 1.885, 17.981], [1.417, 1.8, 17.424], [11.082, 5.371, 16.044], [11.161, 10.057, 23.216], [7.89, 6.834, 19.192], [1.092, 10.29, 19.115], [9.502, 7.475, 20.025], [4.163, 6.28, 21.828], [7.663, 10.06, 23.215], [11.163, 8.809, 21.629], [4.369, 9.564, 18.567], [7.679, 3.074, 19.26], [1.068, 7.498, 17.698], [2.41, 2.147, 22.12], [9.413, 2.149, 22.117], [4.16, 10.056, 23.215], [9.416, 3.514, 23.594], [2.98, 10.345, 16.292], [3.739, 4.362, 17.033], [4.16, 4.809, 23.22], [7.665, 1.031, 21.825], [8.211, 4.327, 15.782], [5.913, 5.957, 23.646], [9.414, 8.763, 23.586], [9.551, 4.871, 17.113], [4.16, 8.808, 21.628], [9.555, 2.832, 17.656], [7.723, 0.949, 12.707], [6.39, 9.714, 11.218], [10.697, 2.168, 14.771], [1.797, 9.36, 13.769], [4.324, 9.162, 14.543], [2.342, 9.574, 11.324], [1.894, 2.816, 12.365], [8.688, 2.824, 13.571], [2.86, 4.632, 11.244], [4.05, 6.723, 9.43], [6.402, 10.279, 19.607], [6.056, 4.953, 15.942], [3.107, 1.072, 13.849], [0.499, 7.777, 15.078], [3.33, 2.416, 15.817], [2.708, 6.543, 15.371], [2.466, 2.088, 19.848], [8.51, 8.822, 12.426], [9.669, 9.782, 16.445]]}, "notes_on_the_results": {"known_limit": "Where our DFT code holds a lanthanide's 4f shell in the core, it uses pslibrary's PAW files with an added f projector. That projector was set by agreement with VASP, so a repeat in VASP isn't wholly independent. "}, "run_times": ["melt and quench of 2 cells with the learned potential PET-MAD, 64 runs (163 atoms): 2,326 to 5,967 s each on 4 vCPUs (AMD EPYC, Intel Xeon).", "r²SCAN relaxation in our DFT code, 128 runs (163 atoms): 181 to 1,067 s each on 16 vCPUs (AMD EPYC, Intel Xeon).", "HSE06 single point in our DFT code, 4 runs (163 atoms): 485 to 1,467 s each on 16 vCPUs (AMD EPYC, Intel Xeon)."]}